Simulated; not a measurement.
{"formula": "SrRhSb", "space_group": "Pnma", "property": "electric field gradients and quadrupole couplings", "method": {"name": "r²SCAN", "program": "dft", "known_error": "In our tests on 74 crystals, 83 quadrupole couplings of various elements lay typically 10% from the measured ones, and within 25% four times in five, though small ones can be far off."}, "notes": ["The gradients are for atoms at rest. Vzz is the tensor's principal value of largest size. A coupling is the size of eQVzz/h, for the isotope's tabulated quadrupole moment Q (Stone, IAEA, INDC(NDS)-0833, 2021).", "Spin–orbit coupling is left out, which can move the gradients at and beside Sb. In our tests it moved some heavy elements' by next to nothing, and Bi's in Bi₂Se₃ by over half."], "caution": "Some of these results are doubtful; see the notes after them.", "structure": {"cell": {"a": 7.731, "b": 4.737, "c": 7.752}, "sites": [["Sr", "4c", 0.0169, 0.25, 0.1881], ["Rh", "4c", 0.3207, 0.25, 0.9096], ["Sb", "4c", 0.179, 0.25, 0.588]], "relaxed_in": "r²SCAN", "starting_structure": "a calculated one from the Alexandria database"}, "values": {"sites": {"Sr": {"Vzz_1e21_V_per_m2": 2.52, "asymmetry": 0.38, "isotope": "87Sr", "quadrupole_coupling_size_MHz": 18.6, "highest_NQR_line_MHz": 3.06}, "Rh": {"Vzz_1e21_V_per_m2": 6.22, "asymmetry": 0.21}, "Sb": {"Vzz_1e21_V_per_m2": 7.0, "asymmetry": 0.2, "Vzz_axis": "towards a neighbouring Rh", "isotope": "121Sb", "quadrupole_coupling_size_MHz": 91.9, "highest_NQR_line_MHz": 27.4}}}, "ground_state": {"method": "r²SCAN", "program": "dft", "energy_above_hull_meV_per_atom": 55, "magnetic_order": "none"}, "notes_on_the_results": {"notes": ["By Löwdin's projections, Sb's p orbital along the axis of Vzz holds 1.13 electrons, and the two across it 1.17 each on average. These counts move charge from anions to cations, so they compare only between sites with like neighbours, and to about 0.03 electron. In our tests an imbalance of under 0.2 electron followed the gradient poorly.", "At Sr and Rh, a coarser mesh of k-points may change the gradient by up to a quarter, or by 0.04 × 10²¹ V/m² where it is small.", "The remaining notes are on the crystal's structure and ground state.", "The crystal lies 55 meV per atom above another structure of this formula, one from Alexandria in space group P2_1/c."]}, "run_times": {"this_property": ["r²SCAN single point with electric field gradients, 2 runs (12 atoms): 11 s (320 k-points) and 30 s (648 k-points) on 16 vCPUs (Intel Xeon).", "r²SCAN single point (12 atoms, 320 k-points): 25 s on 16 vCPUs (Intel Xeon).", "Together these used 18 vCPU-minutes."]}}